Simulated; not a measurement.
{"formula": "C7H11KO9S", "space_group": "P-1", "property": "band gap under pressure", "method": {"name": "r²SCAN+rVV10, from cells of slightly less and more volume with the shape and atoms relaxed, at 0 K", "program": "dft", "known_error": "In our tests of r²SCAN on nine mostly stiff crystals without moments, the gap's dE/d ln V was on average 1.0 eV from the measured one and its dE/dP 7 meV per GPa, though a soft crystal's error per GPa can be many times that."}, "notes": ["The remaining notes are on the crystal's structure and ground state.", "The gap in r²SCAN+rVV10 is typically 20 to 30% too narrow, by our tests."], "caution": "Some of these results are doubtful; see the notes after them.", "values": {"gap_slope_with_pressure_meV_per_GPa": -23.5, "gap_slope_with_log_volume_eV": 0.44, "least_direct_gap_slope_with_log_volume_eV": 1.41, "hydrostatic_bulk_modulus_GPa": 18.7}, "structure": {"cell": {"a": 7.051, "b": 7.157, "c": 11.716, "alpha": 85.54, "beta": 81.96, "gamma": 72.29}, "sites": [["K", "2i", 0.2234, 0.0622, 0.0978], ["H", "2i", 0.1514, 0.8019, 0.6536], ["H", "2i", 0.2154, 0.2413, 0.616], ["H", "2i", 0.1837, 0.7357, 0.9451], ["H", "2i", 0.2203, 0.6167, 0.8346], ["H", "2i", 0.3982, 0.5731, 0.2294], ["H", "2i", 0.3651, 0.1074, 0.7789], ["H", "2i", 0.4204, 0.0985, 0.3465], ["H", "2i", 0.3669, 0.8889, 0.8049], ["H", "2i", 0.3797, 0.3188, 0.9163], ["H", "2i", 0.5083, 0.6296, 0.4122], ["H", "2i", 0.4406, 0.3552, 0.0306], ["C", "2i", 0.0035, 0.7608, 0.4923], ["C", "2i", 0.0571, 0.2693, 0.6113], ["C", "2i", 0.0838, 0.6652, 0.2946], ["C", "2i", 0.1433, 0.1713, 0.4068], ["C", "2i", 0.2098, 0.7258, 0.5005], ["C", "2i", 0.2886, 0.6278, 0.3029], ["C", "2i", 0.3507, 0.6589, 0.4044], ["O", "2i", 0.0105, 0.8064, 0.0871], ["O", "2i", 0.0901, 0.1399, 0.3154], ["O", "2i", 0.143, 0.453, 0.1152], ["O", "2i", 0.2025, 0.3743, 0.8072], ["O", "2i", 0.2322, 0.7363, 0.8632], ["O", "2i", 0.2744, 0.7535, 0.5975], ["O", "2i", 0.3307, 0.1462, 0.4202], ["O", "2i", 0.4522, 0.9729, 0.7754], ["O", "2i", 0.488, 0.2735, 0.9644], ["S", "2i", 0.0064, 0.6336, 0.1627]], "relaxed_in": "r²SCAN+rVV10", "starting_structure": "a measured one from the Crystallography Open Database"}, "ground_state": {"method": "r²SCAN+rVV10", "program": "dft", "energy_above_hull_meV_per_atom": 108, "band_gap_eV": 3.43, "magnetic_order": "none"}, "notes_on_the_results": {"notes": ["With 2% less and more volume (steps of 0.02 in ln V), and the shape and atoms relaxed, the pressure changes by +0.40 and −0.34 GPa, which is a bulk modulus of 18.7 GPa. Each 1% of volume changes a by 0.37%, b by 0.36% and c by 0.27%, and the angles too.", "The r²SCAN+rVV10 gap changes by −9 meV when squeezed and by +9 meV when stretched, so dE/d ln V is 0.44 eV and dE/dP is −23.5 meV per GPa.", "The least direct gap changes by −32 meV when squeezed and by +24 meV when stretched, so its dE/d ln V is 1.41 eV and its dE/dP is −75.5 meV per GPa.", "A slope of under 1 eV in the volume is within the method's error, so even its sign is unsure.", "The remaining notes are on the crystal's structure and ground state.", "Its volume ends 8% smaller than in the measured structure from which it began."]}, "run_times": {"this_property": ["r²SCAN+rVV10 relaxation in a fixed cell, 11 runs (58 atoms, 90 k-points): from 60 s (4 steps) to 2.1 min (11 steps) on 16 vCPUs (AMD EPYC), summing to 18 min.", "r²SCAN+rVV10 single point with band energies, 3 runs (58 atoms, 18 k-points): from 18 s to 22 s (both of those: bands at 38 k-points) on 16 vCPUs (AMD EPYC), summing to 62 s.", "Together these used 5.0 vCPU-hours."]}}